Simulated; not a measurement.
{"material": "amorphous Al₇₁Mg₂₉ oxide", "family": "silicate glasses and oxynitrides", "design": {"base": "Al", "second": "Mg", "second_percent": 29, "third": null, "third_percent": 0, "fourth": null, "fourth_percent": 0, "nitrogen": 0}, "nominal_atomic_percent": {"Al": 30.15, "Mg": 12.31, "O": 57.54}, "method": "One cell of this glass, which learned potentials quenched from the melt and DFT then relaxed. One cell's values scatter about the glass's. Springs kept the hot anions from pairing. So fast a quench leaves more disorder than a real glass has, and the composition may really crystallise or unmix. VASP then calculated the cells in r²SCAN+rVV10 at one k-point, without spin. A cell counts as relaxed if no force is over 0.15 eV/Å. A learned potential proposes how the ions follow a strain or a field, and directions in which it slides are pinned. That can leave one cell's modulus a fifth too high. The moduli are Voigt's averages, an upper bound. Neighbours are counted within 1.32 times the cation's usual distance to its three nearest anions, and their means are over the cations. The mean bond length averages each kind of bond's median. The formation energy is from the elements' crystals and molecules, whose runs had their own cutoff and k-meshes, with no correction. The electrons' responses are plain r²SCAN's. The spectrum is of independent electrons on a finer mesh, with the empty bands raised by HSE06's shift. Tauc's line is fitted where α is 30,000 to 200,000 per cm, and no gap is given where it ends well below the cells' lowest transitions. The index is at 633 nm, from ε∞ in a finite field, with that spectrum's dispersion.", "check_against_measurements": {"summary": "Against measurements on dense films and bulk glasses of oxides and oxynitrides, this method's mean error, and its root-mean-square error in a change, were: density 1% low and 5% (45 cases); Young's modulus 18% low and 21% (29 cases); index 1% high and 3% (34 cases); dielectric constant κ 3% low and 37% (76 cases); Tauc gap 13% low and 23% (31 cases, and 1 with no value). Over amorphous materials of all sorts, they were 1% high and 2% for 50 bond lengths, and 1% high and 13% for 53 coordination numbers. No formation energy or thermal conductivity was compared.", "properties": {"density": {"bar": "met", "least_change_taken_as_resolved": "12%"}, "Young's modulus": {"bar": "missed, with an error in a change of 21% (23% among films), against a bar of 11% and 64% for predicting no change", "least_change_taken_as_resolved": "26%"}, "refractive index": {"bar": "missed, with an error in a change of 4.1% among films, against a bar of 3.5% and 19% for predicting no change", "least_change_taken_as_resolved": "7%"}, "dielectric constant κ": {"bar": "missed, with an error in a change of 37% (45% among films), against a bar of 15% and 90% for predicting no change", "least_change_taken_as_resolved": "45%"}, "Tauc gap": {"bar": "missed, with an error in a change of 23%, against a bar of 9% and 39% for predicting no change", "least_change_taken_as_resolved": "26%"}, "mean bond length": {"bar": "missed, with an error in a change of 2.7% among films, against a bar of 2% and 22% for predicting no change", "least_change_taken_as_resolved": "4%"}, "mean coordination number": {"bar": "missed, with an error in a change of 13% (15% among films), against a bar of 10% and 69% for predicting no change", "least_change_taken_as_resolved": "17%"}}}, "atoms_in_the_cell": {"Al": 30, "Mg": 12, "O": 57}, "density_g_per_cm3": 3.109, "youngs_modulus_gpa": 150.949, "mean_coordination": 4.476, "mean_bond_length_angstrom": 1.854, "formation_energy_ev_per_atom": -3.166, "bulk_modulus_gpa": 127.405, "shear_modulus_gpa": 57.944, "failures": [], "structure_from_the_learned_potential": {"cubic_cell_side_angstrom": 10.246, "positions_angstrom": {"Al": [[1.06, 5.834, 5.785], [7.807, 3.187, 6.664], [5.502, 0.5, 3.025], [5.988, 4.263, 3.816], [0.79, 3.393, 9.285], [2.258, 5.755, 2.139], [3.585, 4.988, 5.161], [3.111, 0.642, 7.838], [10.1, 1.289, 7.582], [8.309, 3.502, 9.386], [2.181, 0.378, 3.075], [9.134, 7.516, 4.684], [8.698, 4.912, 4.648], [3.246, 3.065, 3.143], [7.274, 10.011, 5.178], [0.671, 8.286, 1.822], [7.265, 5.385, 1.688], [1.009, 9.694, 5.799], [8.887, 5.714, 7.537], [3.832, 0.018, 0.593], [7.954, 2.213, 3.427], [8.251, 9.419, 2.743], [4.945, 1.923, 5.834], [5.64, 2.729, 0.947], [2.962, 7.895, 4.101], [5.989, 9.289, 7.63], [6.857, 7.315, 9.513], [9.917, 3.772, 1.574], [3.897, 7.095, 9.946], [2.593, 3.601, 7.33]], "Mg": [[3.83, 6.954, 7.18], [5.772, 1.853, 8.731], [1.552, 8.921, 8.953], [1.016, 6.16, 9.241], [0.55, 2.755, 4.916], [8.901, 8.768, 7.733], [0.075, 0.529, 0.357], [6.123, 7.18, 5.037], [5.546, 4.706, 8.098], [3.505, 4.146, 0.17], [7.075, 0.231, 0.405], [5.417, 7.917, 2.009]], "O": [[7.488, 9.889, 6.864], [1.94, 7.367, 2.734], [2.225, 4.344, 8.983], [3.84, 0.303, 2.447], [5.232, 0.995, 0.275], [1.259, 2.304, 7.999], [0.086, 2.503, 0.369], [2.14, 9.63, 7.124], [10.194, 5.977, 4.425], [1.275, 9.977, 1.752], [2.688, 7.281, 8.71], [5.072, 3.521, 9.554], [5.253, 5.468, 4.815], [0.674, 7.776, 0.16], [2.656, 6.691, 5.44], [7.51, 4.512, 7.947], [7.296, 3.329, 4.697], [9.344, 3.858, 5.949], [8.294, 7.06, 8.542], [7.226, 2.297, 10.11], [8.305, 0.595, 3.995], [9.78, 4.548, 8.938], [6.823, 6.908, 0.989], [6.135, 2.613, 6.909], [3.416, 2.092, 6.775], [8.772, 10.186, 1.264], [4.54, 3.046, 4.42], [4.631, 7.893, 3.748], [5.668, 0.566, 4.827], [2.102, 9.454, 4.408], [1.924, 2.015, 3.624], [1.836, 4.191, 5.784], [2.659, 0.315, 9.551], [3.808, 2.84, 1.543], [3.918, 4.844, 6.972], [9.955, 8.532, 5.9], [0.222, 1.028, 5.877], [8.686, 2.247, 7.942], [4.213, 8.55, 0.587], [9.437, 3.191, 3.186], [6.46, 1.918, 2.494], [5.37, 8.0, 6.657], [6.491, 9.523, 2.251], [9.558, 8.213, 2.988], [7.599, 5.539, 3.396], [10.099, 10.107, 8.643], [2.89, 4.776, 3.461], [4.863, 0.363, 7.734], [8.161, 6.259, 5.846], [8.434, 4.424, 0.831], [1.019, 4.835, 1.347], [3.496, 5.92, 0.915], [6.698, 9.049, 9.242], [0.368, 6.249, 7.308], [5.313, 6.518, 8.998], [7.546, 8.448, 4.399], [5.906, 4.299, 2.005]]}}, "structure_relaxed_by_dft": {"cubic_cell_side_angstrom": 10.245, "positions_angstrom": {"Al": [[1.058, 5.836, 5.784], [7.818, 3.174, 6.677], [5.489, 0.499, 3.023], [5.993, 4.276, 3.807], [0.79, 3.399, 9.271], [2.254, 5.754, 2.136], [3.586, 4.984, 5.153], [3.114, 0.64, 7.839], [10.109, 1.281, 7.584], [8.318, 3.497, 9.392], [2.173, 0.38, 3.07], [9.124, 7.506, 4.684], [8.687, 4.908, 4.657], [3.244, 3.07, 3.142], [7.258, 10.005, 5.184], [0.66, 8.282, 1.821], [7.276, 5.395, 1.688], [1.012, 9.685, 5.795], [8.888, 5.713, 7.547], [3.836, 0.02, 0.591], [7.948, 2.208, 3.423], [8.243, 9.416, 2.751], [4.948, 1.933, 5.825], [5.639, 2.729, 0.946], [2.952, 7.896, 4.096], [5.987, 9.281, 7.64], [6.867, 7.319, 9.522], [9.914, 3.766, 1.57], [3.905, 7.095, 9.943], [2.6, 3.601, 7.326]], "Mg": [[3.817, 6.959, 7.167], [5.777, 1.848, 8.729], [1.558, 8.912, 8.951], [1.014, 6.164, 9.235], [0.551, 2.745, 4.918], [8.907, 8.76, 7.722], [0.062, 0.526, 0.356], [6.097, 7.193, 5.031], [5.547, 4.713, 8.096], [3.506, 4.147, 0.165], [7.072, 0.231, 0.415], [5.417, 7.92, 2.012]], "O": [[7.483, 9.88, 6.87], [1.931, 7.364, 2.73], [2.225, 4.353, 8.972], [3.829, 0.302, 2.442], [5.236, 0.995, 0.281], [1.268, 2.301, 7.994], [0.062, 2.507, 0.346], [2.148, 9.623, 7.119], [10.185, 5.969, 4.428], [1.256, 9.975, 1.756], [2.694, 7.278, 8.708], [5.062, 3.512, 9.537], [5.248, 5.477, 4.801], [0.675, 7.773, 0.156], [2.651, 6.69, 5.432], [7.514, 4.503, 7.95], [7.296, 3.346, 4.682], [9.344, 3.833, 5.937], [8.297, 7.061, 8.546], [7.227, 2.301, 10.112], [8.287, 0.593, 4.004], [9.779, 4.554, 8.926], [6.833, 6.92, 0.998], [6.15, 2.6, 6.899], [3.432, 2.094, 6.786], [8.765, 10.192, 1.275], [4.529, 3.061, 4.427], [4.624, 7.906, 3.747], [5.653, 0.568, 4.828], [2.094, 9.451, 4.4], [1.927, 2.017, 3.625], [1.839, 4.193, 5.783], [2.66, 0.312, 9.551], [3.811, 2.849, 1.544], [3.924, 4.849, 6.965], [9.951, 8.529, 5.892], [0.23, 1.022, 5.881], [8.699, 2.24, 7.952], [4.219, 8.55, 0.587], [9.435, 3.167, 3.17], [6.448, 1.917, 2.499], [5.368, 7.993, 6.665], [6.487, 9.522, 2.258], [9.547, 8.205, 2.987], [7.603, 5.545, 3.398], [10.102, 10.094, 8.639], [2.889, 4.781, 3.458], [4.863, 0.354, 7.75], [8.161, 6.247, 5.855], [8.44, 4.434, 0.824], [1.028, 4.818, 1.344], [3.491, 5.922, 0.911], [6.695, 9.051, 9.252], [0.367, 6.258, 7.305], [5.327, 6.515, 9.01], [7.538, 8.442, 4.407], [5.918, 4.303, 1.996]]}}, "run_times": ["melt and quench on the learned potential PET-MAD-S 1.6 (with VASP's single points, to correct its pressure), 6 runs (99 to 101 atoms): 4,932 to 6,639 s each on 4 vCPUs (AMD EPYC, Intel Xeon).", "r²SCAN+rVV10 relaxation in VASP, 6 runs (99 to 101 atoms): 154 to 302 s each on 16 vCPUs (AMD EPYC, Intel Xeon).", "r²SCAN response to a field in VASP, 4 runs (99 to 101 atoms): 355 to 683 s each on 16 vCPUs (AMD EPYC, Intel Xeon).", "r²SCAN+rVV10 force constants in VASP, 4 runs (99 to 101 atoms): 404 to 866 s each on 16 vCPUs (AMD EPYC).", "r²SCAN+rVV10 elastic constants in VASP, 6 runs (99 to 101 atoms): 502 to 1,217 s each on 16 vCPUs (AMD EPYC).", "HSE06 levels in VASP, 4 runs (99 to 101 atoms): 83 to 135 s each on 16 vCPUs (AMD EPYC, Intel Xeon).", "r²SCAN optical spectrum in VASP, 4 runs (99 to 101 atoms): 319 to 398 s each on 16 vCPUs (AMD EPYC)."]}